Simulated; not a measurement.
{"series": "Ions by the loss of SiMe3 from Al(SiMe3)X, in the gas", "what_changes": "the ligand X", "about": "These values are gathered from the members' own records, and the series may have further members that aren't given here. A pair of members is compared in the methods that have both. The methods disagree on it if two put it in opposite orders, each by more than any stated margin, and it's otherwise too close to tell if one is within that margin. Signs are counted likewise. A percentage is null where the mean size is within the margin. Agreement between methods doesn't show that they're right.", "quantities": [{"quantity": "the threshold at 0 K of dissociative attachment, with the electron on what is lost, in eV", "methods_and_checks": ["A threshold is the least energy that an electron has to bring for the parts at rest, with no barrier or resonance calculated, and a negative one means that the step gives out energy. Single points in PySCF, in a triple-zeta basis with diffuse functions (quadruple zeta for CCSD(T)), on ωB97X-D3(BJ) structures, with a shared spin–orbit shift and, unless the value is vertical, zero-point energy. A member may never have been made. Each ion has the lowest form that any start reached. Other isomers weren't searched for, and may lie lower. Thresholds of attachment aren't checked against measurements."], "members": [{"member": "e⁻ + AlH(SiMe3) → AlH + SiMe3⁻ (X = H)", "ωB97M-V": 0.46, "PBE0-D3(BJ)": 0.92, "r²SCAN-D4": 1.0, "B2GP-PLYP-D3(BJ)": 0.76, "CCSD(T)": 0.58}, {"member": "e⁻ + AlMe(SiMe3) → AlMe + SiMe3⁻ (X = Me)", "ωB97M-V": 0.37, "PBE0-D3(BJ)": 0.82, "r²SCAN-D4": 0.87, "B2GP-PLYP-D3(BJ)": 0.66, "CCSD(T)": 0.47}, {"member": "e⁻ + Al(SiMe3)Cl → AlCl + SiMe3⁻ (X = Cl)", "ωB97M-V": 0.03, "PBE0-D3(BJ)": 0.5, "r²SCAN-D4": 0.55, "B2GP-PLYP-D3(BJ)": 0.33, "CCSD(T)": 0.14}], "agreement": {"margin": 0.05, "all methods": {"on_each_member's_sign": {"agree": 2, "disagree": 0, "too_close_to_tell": 1}, "on_each_pair's_order": {"agree": 3, "disagree": 0}}, "PBE0-D3(BJ) against ωB97M-V": {"on_each_member's_sign": {"agree": 2, "disagree": 0, "too_close_to_tell": 1}, "on_each_pair's_order": {"agree": 3, "disagree": 0}, "mean_difference": 0.46, "mean_absolute_difference_as_percent_of_the_mean_size": 160.5, "mean_absolute_difference_in_changes_between_members_as_percent_of_their_mean_size": 4.7}, "r²SCAN-D4 against ωB97M-V": {"on_each_member's_sign": {"agree": 2, "disagree": 0, "too_close_to_tell": 1}, "on_each_pair's_order": {"agree": 3, "disagree": 0}, "mean_difference": 0.52, "mean_absolute_difference_as_percent_of_the_mean_size": 181.4, "mean_absolute_difference_in_changes_between_members_as_percent_of_their_mean_size": 9.3}, "B2GP-PLYP-D3(BJ) against ωB97M-V": {"on_each_member's_sign": {"agree": 2, "disagree": 0, "too_close_to_tell": 1}, "on_each_pair's_order": {"agree": 3, "disagree": 0}, "mean_difference": 0.297, "mean_absolute_difference_as_percent_of_the_mean_size": 103.5, "mean_absolute_difference_in_changes_between_members_as_percent_of_their_mean_size": 2.3}, "CCSD(T) against ωB97M-V": {"on_each_member's_sign": {"agree": 2, "disagree": 0, "too_close_to_tell": 1}, "on_each_pair's_order": {"agree": 3, "disagree": 0}, "mean_difference": 0.11, "mean_absolute_difference_as_percent_of_the_mean_size": 38.4, "mean_absolute_difference_in_changes_between_members_as_percent_of_their_mean_size": 4.7}}}, {"quantity": "the threshold at 0 K of dissociative ionisation, in eV", "methods_and_checks": ["A threshold is the least energy that an electron has to bring for the parts at rest, with no barrier or resonance calculated, and a negative one means that the step gives out energy. Single points in PySCF, in a triple-zeta basis with diffuse functions (quadruple zeta for CCSD(T)), on ωB97X-D3(BJ) structures, with a shared spin–orbit shift and, unless the value is vertical, zero-point energy. A member may never have been made. Each ion has the lowest form that any start reached. Other isomers weren't searched for, and may lie lower. The check that follows covers only the members that are marked as within it. On 16 measured thresholds of dissociative ionisation (of halomethanes, three hydrides and three carbonyls), ωB97M-V is off by a mean of 0.25 eV (2.1%), which passes the limit of 3% that was set beforehand, as do its trends."], "members": [{"member": "e⁻ + AlH(SiMe3) → AlH⁺ + SiMe3 + 2 e⁻ (X = H)", "ωB97M-V": 9.58, "PBE0-D3(BJ)": 9.77, "r²SCAN-D4": 9.69, "B2GP-PLYP-D3(BJ)": 9.64, "CCSD(T)": 9.78}, {"member": "e⁻ + AlMe(SiMe3) → AlMe⁺ + SiMe3 + 2 e⁻ (X = Me)", "ωB97M-V": 9.03, "PBE0-D3(BJ)": 9.18, "r²SCAN-D4": 9.11, "B2GP-PLYP-D3(BJ)": 9.1, "CCSD(T)": 9.23}, {"member": "e⁻ + Al(SiMe3)Cl → AlCl⁺ + SiMe3 + 2 e⁻ (X = Cl)", "ωB97M-V": 10.24, "PBE0-D3(BJ)": 10.34, "r²SCAN-D4": 10.2, "B2GP-PLYP-D3(BJ)": 10.23, "CCSD(T)": 10.3}], "agreement": {"margin": 0.05, "all methods": {"on_each_member's_sign": {"agree": 3, "disagree": 0}, "on_each_pair's_order": {"agree": 3, "disagree": 0}}, "PBE0-D3(BJ) against ωB97M-V": {"on_each_member's_sign": {"agree": 3, "disagree": 0}, "on_each_pair's_order": {"agree": 3, "disagree": 0}, "mean_difference": 0.147, "mean_absolute_difference_as_percent_of_the_mean_size": 1.5, "mean_absolute_difference_in_changes_between_members_as_percent_of_their_mean_size": 7.4}, "r²SCAN-D4 against ωB97M-V": {"on_each_member's_sign": {"agree": 3, "disagree": 0}, "on_each_pair's_order": {"agree": 3, "disagree": 0}, "mean_difference": 0.05, "mean_absolute_difference_as_percent_of_the_mean_size": 0.8, "mean_absolute_difference_in_changes_between_members_as_percent_of_their_mean_size": 12.4}, "B2GP-PLYP-D3(BJ) against ωB97M-V": {"on_each_member's_sign": {"agree": 3, "disagree": 0}, "on_each_pair's_order": {"agree": 3, "disagree": 0}, "mean_difference": 0.04, "mean_absolute_difference_as_percent_of_the_mean_size": 0.5, "mean_absolute_difference_in_changes_between_members_as_percent_of_their_mean_size": 6.6}, "CCSD(T) against ωB97M-V": {"on_each_member's_sign": {"agree": 3, "disagree": 0}, "on_each_pair's_order": {"agree": 3, "disagree": 0}, "mean_difference": 0.153, "mean_absolute_difference_as_percent_of_the_mean_size": 1.6, "mean_absolute_difference_in_changes_between_members_as_percent_of_their_mean_size": 11.6}}}, {"quantity": "the threshold at 0 K of dissociative attachment, with the electron on what remains, in eV", "methods_and_checks": ["A threshold is the least energy that an electron has to bring for the parts at rest, with no barrier or resonance calculated, and a negative one means that the step gives out energy. Single points in PySCF, in a triple-zeta basis with diffuse functions (quadruple zeta for CCSD(T)), on ωB97X-D3(BJ) structures, with a shared spin–orbit shift and, unless the value is vertical, zero-point energy. A member may never have been made. Each ion has the lowest form that any start reached. Other isomers weren't searched for, and may lie lower. Thresholds of attachment aren't checked against measurements."], "members": [{"member": "e⁻ + AlH(SiMe3) → AlH⁻ + SiMe3 (X = H)", "ωB97M-V": 1.33, "PBE0-D3(BJ)": 1.31, "r²SCAN-D4": 1.26, "B2GP-PLYP-D3(BJ)": 1.42, "CCSD(T)": 1.29}, {"member": "e⁻ + Al(SiMe3)Cl → AlCl⁻ + SiMe3 (X = Cl)", "ωB97M-V": 0.94, "PBE0-D3(BJ)": 0.94, "r²SCAN-D4": 0.91, "B2GP-PLYP-D3(BJ)": 1.01, "CCSD(T)": 0.91}], "agreement": {"margin": 0.05, "all methods": {"on_each_member's_sign": {"agree": 2, "disagree": 0}, "on_each_pair's_order": {"agree": 1, "disagree": 0}}, "PBE0-D3(BJ) against ωB97M-V": {"on_each_member's_sign": {"agree": 2, "disagree": 0}, "on_each_pair's_order": {"agree": 1, "disagree": 0}, "mean_difference": -0.01, "mean_absolute_difference_as_percent_of_the_mean_size": 0.9, "mean_absolute_difference_in_changes_between_members_as_percent_of_their_mean_size": 5.1}, "r²SCAN-D4 against ωB97M-V": {"on_each_member's_sign": {"agree": 2, "disagree": 0}, "on_each_pair's_order": {"agree": 1, "disagree": 0}, "mean_difference": -0.05, "mean_absolute_difference_as_percent_of_the_mean_size": 4.4, "mean_absolute_difference_in_changes_between_members_as_percent_of_their_mean_size": 10.3}, "B2GP-PLYP-D3(BJ) against ωB97M-V": {"on_each_member's_sign": {"agree": 2, "disagree": 0}, "on_each_pair's_order": {"agree": 1, "disagree": 0}, "mean_difference": 0.08, "mean_absolute_difference_as_percent_of_the_mean_size": 7.0, "mean_absolute_difference_in_changes_between_members_as_percent_of_their_mean_size": 5.1}, "CCSD(T) against ωB97M-V": {"on_each_member's_sign": {"agree": 2, "disagree": 0}, "on_each_pair's_order": {"agree": 1, "disagree": 0}, "mean_difference": -0.035, "mean_absolute_difference_as_percent_of_the_mean_size": 3.1, "mean_absolute_difference_in_changes_between_members_as_percent_of_their_mean_size": 2.6}}}]}